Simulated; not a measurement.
{"material": "amorphous Ta₀.₆Si₀.₄O₂.₃ on Ge", "family": "amorphous insulators on silicon, germanium and other cubic channels", "design": {"channel": "Ge", "host": "Ta", "guest": "Si", "share": 0.4, "nitrogen": 0}, "what": "one periodic stack of amorphous Ta₀.₆Si₀.₄O₂.₃ and Ge(001), with two interfaces", "formula": "Ta24Ge88O108Si16", "method": "A stack is periodic, with two abrupt interfaces on Ge(001), and has no native oxide, interlayer, hydrogen or fixed charge. The insulator has just enough extra anions to take the electrons of the faces' cut bonds. The insulator was melted and quenched between the faces by the learned potential PET-MAD, with every mass set to 25 u, under restraints that keep the channel whole, its back bonds free of anions, the anions apart and the film unpolarised. Then r²SCAN relaxed it for up to about eight steps at one k-point, with the channel's inner planes held, and lined up the two sides by the potentials at their atoms. The insulator's edges are medians over 6 cells of the glass alone, which PET-MAD quenched and r²SCAN relaxed. They are from PBE0 with 1/ε∞ of exact exchange, in one snapshot of PET-MAD's zero-point and 300 K vibrations. The channel's edges are HSE06's at r²SCAN's lattice, with the valence edge raised as spin–orbit coupling raises r²SCAN's. The code is our DFT code, but for the channel's lattice and spin–orbit shift and the glass's ε∞, which are VASP's.", "check_against_measurements": {"summary": "This method failed its check, against internal photoemission from one group on 12 channels and photoemission from seven groups on silicon. Between channels, a change in the insulator's conduction edge over the channel's valence edge was 0.68 eV off (root mean square), where 0.5 was allowed and predicting no change gives 0.70. A change of insulator was 0.69 eV off for electrons, against 0.64, and 0.87 for holes, against 0.92. Without silica, both were about twice as far off as predicting no change. Against internal photoemission, the conduction edges of insulators other than silica lay 0.5 eV too low on silicon, on average, and 0.5 eV too high on germanium. Barriers for holes were 0.7 eV too high on average, and Al₂O₃'s and HfO₂'s on silicon 0.9 to 2.3 eV too high. Nine of the alloy channels weren't compared, SiGe among them. The channel's gap, which the barrier for electrons subtracts, is unchecked, as are the density, the permittivity and the bonds.", "properties": {}}, "caveats": ["The potential feels no long-range field, and it sets where the ions near the interface end up, and so the interface's dipole. Melting eight pairs again in r²SCAN moved their mean barriers by up to 0.7 eV, and the standard errors leave that out.", "A stack has a gap if r²SCAN gives it over 0.3 eV at its one k-point. The others are averaged in, and the mean is unsound if they are the majority.", "By our own rule, a cell is partly crystallised if its cations' strongest Bragg peak is over half a perfect crystal's. Glassy ones have 0.15 to 0.4 of it, and some lie between.", "The hybrid's gaps of these glasses can miss those of real films by about 2 eV either way. Silica's is 9.9 eV against a measured 8.9 (Afanas'ev and Stesmans, 2000)."], "this_stack": {"electron_barrier_ev": 2.23, "hole_barrier_ev": 3.529, "r2scan_gap_at_one_k_point_ev": 0.305}, "mean_of_all_stacks": {"electron_barrier_ev": 2.272, "hole_barrier_ev": 3.49, "percent_with_a_gap": 100.0}, "partly_crystallised": false, "strongest_bragg_peak_of_the_cations": 0.247, "mean_atom_of_the_channel_faces": {"bonds_to_insulator_anions": 1.938, "bonds_to_insulator_cations": 0.062, "bonds_along_the_face": 0.0, "share_with_under_four_bonds": 0.125}, "largest_force_left_ev_angstrom": 0.312, "quench_ps": 13.8, "structure_from_learned_potential": {"lattice_angstrom": [[11.361, 0.0, 0.0], [0.0, 11.361, 0.0], [0.0, 0.0, 33.402]], "sites_fractional": [["Ge", 0.9599, 0.9522, 0.4289], ["Ge", 0.2126, 0.2155, 0.4182], ["Ge", 0.032, 0.5336, 0.425], ["Ge", 0.2379, 0.7495, 0.4222], ["Ge", 0.5283, 0.0075, 0.4251], ["Ge", 0.7271, 0.2282, 0.4328], ["Ge", 0.5413, 0.5474, 0.422], ["Ge", 0.7494, 0.747, 0.4141], ["Ge", 0.1248, 0.3819, 0.383], ["Ge", 0.379, 0.1171, 0.3854], ["Ge", 0.1123, 0.8762, 0.3823], ["Ge", 0.3843, 0.6402, 0.382], ["Ge", 0.6303, 0.3766, 0.3869], ["Ge", 0.877, 0.1213, 0.39], ["Ge", 0.6289, 0.881, 0.3771], ["Ge", 0.8832, 0.6204, 0.3796], ["Ge", 0.9969, 0.2488, 0.3431], ["Ge", 0.248, 0.998, 0.3417], ["Ge", 0.0009, 0.7493, 0.3382], ["Ge", 0.2574, 0.5048, 0.3416], ["Ge", 0.5004, 0.2528, 0.3431], ["Ge", 0.7573, 0.0093, 0.3401], ["Ge", 0.5025, 0.7566, 0.3378], ["Ge", 0.7521, 0.4942, 0.3408], ["Ge", 0.125, 0.125, 0.2976], ["Ge", 0.375, 0.375, 0.2976], ["Ge", 0.125, 0.625, 0.2976], ["Ge", 0.375, 0.875, 0.2976], ["Ge", 0.625, 0.125, 0.2976], ["Ge", 0.875, 0.375, 0.2976], ["Ge", 0.625, 0.625, 0.2976], ["Ge", 0.875, 0.875, 0.2976], ["Ge", 0.0, 0.0, 0.2551], ["Ge", 0.25, 0.25, 0.2551], ["Ge", 0.0, 0.5, 0.2551], ["Ge", 0.25, 0.75, 0.2551], ["Ge", 0.5, 0.0, 0.2551], ["Ge", 0.75, 0.25, 0.2551], ["Ge", 0.5, 0.5, 0.2551], ["Ge", 0.75, 0.75, 0.2551], ["Ge", 0.125, 0.375, 0.2126], ["Ge", 0.375, 0.125, 0.2126], ["Ge", 0.125, 0.875, 0.2126], ["Ge", 0.375, 0.625, 0.2126], ["Ge", 0.625, 0.375, 0.2126], ["Ge", 0.875, 0.125, 0.2126], ["Ge", 0.625, 0.875, 0.2126], ["Ge", 0.875, 0.625, 0.2126], ["Ge", 0.0, 0.25, 0.1701], ["Ge", 0.25, 0.0, 0.1701], ["Ge", 0.0, 0.75, 0.1701], ["Ge", 0.25, 0.5, 0.1701], ["Ge", 0.5, 0.25, 0.1701], ["Ge", 0.75, 0.0, 0.1701], ["Ge", 0.5, 0.75, 0.1701], ["Ge", 0.75, 0.5, 0.1701], ["Ge", 0.125, 0.125, 0.1275], ["Ge", 0.375, 0.375, 0.1275], ["Ge", 0.125, 0.625, 0.1275], ["Ge", 0.375, 0.875, 0.1275], ["Ge", 0.625, 0.125, 0.1275], ["Ge", 0.875, 0.375, 0.1275], ["Ge", 0.625, 0.625, 0.1275], ["Ge", 0.875, 0.875, 0.1275], ["Ge", 0.9931, 0.0102, 0.0826], ["Ge", 0.253, 0.2467, 0.0849], ["Ge", 0.9991, 0.5026, 0.0841], ["Ge", 0.2443, 0.7585, 0.0829], ["Ge", 0.5003, 0.0021, 0.0831], ["Ge", 0.7513, 0.2539, 0.0834], ["Ge", 0.4879, 0.5157, 0.0872], ["Ge", 0.7486, 0.7567, 0.0872], ["Ge", 0.1265, 0.3734, 0.0445], ["Ge", 0.3769, 0.1272, 0.0388], ["Ge", 0.1168, 0.8833, 0.0399], ["Ge", 0.3782, 0.6442, 0.0402], ["Ge", 0.627, 0.402, 0.0506], ["Ge", 0.8677, 0.1335, 0.035], ["Ge", 0.649, 0.8958, 0.0434], ["Ge", 0.8734, 0.6383, 0.0454], ["Ge", 0.0136, 0.2578, 0.9939], ["Ge", 0.2185, 0.032, 0.9941], ["Ge", 0.9748, 0.7618, 0.9925], ["Ge", 0.2758, 0.4794, 0.0056], ["Ge", 0.5032, 0.2859, 0.0085], ["Ge", 0.7613, 0.9952, 0.9837], ["Ge", 0.5295, 0.7656, 0.0023], ["Ge", 0.7202, 0.5455, 0.0045], ["Ta", 0.7202, 0.4821, 0.6936], ["O", 0.0845, 0.2136, 0.8692], ["O", 0.0775, 0.5469, 0.9004], ["Ta", 0.3187, 0.3955, 0.9197], ["O", 0.9268, 0.7663, 0.7098], ["Ta", 0.3102, 0.3819, 0.6521], ["O", 0.079, 0.6127, 0.8239], ["Ta", 0.4677, 0.6654, 0.6805], ["Si", 0.7284, 0.7349, 0.7947], ["O", 0.8826, 0.4691, 0.6803], ["O", 0.5605, 0.0503, 0.6943], ["Ta", 0.0321, 0.4403, 0.7062], ["O", 0.0877, 0.5973, 0.6768], ["O", 0.3519, 0.9459, 0.6882], ["Ta", 0.1964, 0.1044, 0.8931], ["O", 0.3606, 0.5334, 0.6626], ["Ta", 0.7565, 0.2553, 0.5385], ["O", 0.6846, 0.5341, 0.6386], ["Si", 0.5736, 0.2425, 0.9258], ["O", 0.2752, 0.0085, 0.9455], ["O", 0.0516, 0.7669, 0.8768], ["O", 0.1659, 0.6135, 0.4338], ["Si", 0.729, 0.5262, 0.7948], ["Ta", 0.0469, 0.7521, 0.6716], ["O", 0.4452, 0.1655, 0.5614], ["Ta", 0.417, 0.5472, 0.5158], ["Si", 0.5322, 0.1915, 0.801], ["O", 0.1431, 0.0801, 0.7492], ["O", 0.4923, 0.6818, 0.6244], ["O", 0.4252, 0.426, 0.757], ["O", 0.7444, 0.8087, 0.7532], ["Ta", 0.2819, 0.0664, 0.7839], ["O", 0.9166, 0.9665, 0.7526], ["O", 0.4664, 0.3266, 0.9128], ["O", 0.4468, 0.5713, 0.8318], ["Si", 0.4136, 0.2971, 0.7378], ["O", 0.7389, 0.1059, 0.5456], ["O", 0.1541, 0.8316, 0.7076], ["Si", 0.4873, 0.9465, 0.6728], ["Ta", 0.6657, 0.1772, 0.7028], ["O", 0.3963, 0.8245, 0.892], ["O", 0.6711, 0.2711, 0.8925], ["O", 0.7074, 0.8292, 0.8296], ["O", 0.2543, 0.5775, 0.5217], ["O", 0.5901, 0.5898, 0.7058], ["O", 0.3529, 0.7271, 0.7159], ["Si", 0.2873, 0.8548, 0.7198], ["O", 0.5996, 0.7072, 0.8845], ["O", 0.4289, 0.3444, 0.6113], ["Ta", 0.9793, 0.8565, 0.9155], ["O", 0.4697, 0.4939, 0.4657], ["O", 0.6175, 0.1217, 0.4448], ["O", 0.6516, 0.6474, 0.4404], ["O", 0.257, 0.0346, 0.6012], ["O", 0.9262, 0.6723, 0.9493], ["O", 0.4508, 0.0762, 0.7997], ["O", 0.6149, 0.3219, 0.5604], ["Ta", 0.4502, 0.9634, 0.9182], ["O", 0.388, 0.3766, 0.9864], ["Si", 0.7252, 0.2912, 0.8484], ["O", 0.496, 0.9261, 0.4686], ["O", 0.3022, 0.9102, 0.7642], ["O", 0.6146, 0.2782, 0.9711], ["O", 0.6275, 0.6307, 0.7898], ["O", 0.7648, 0.28, 0.4812], ["O", 0.7054, 0.4176, 0.825], ["O", 0.4747, 0.8675, 0.967], ["O", 0.9798, 0.1691, 0.7986], ["O", 0.1872, 0.3347, 0.6138], ["Si", 0.4008, 0.8446, 0.4919], ["O", 0.7446, 0.1564, 0.6516], ["O", 0.2179, 0.4836, 0.9571], ["O", 0.8463, 0.486, 0.8897], ["O", 0.1088, 0.1378, 0.9802], ["O", 0.751, 0.4729, 0.7497], ["O", 0.3138, 0.2224, 0.7606], ["Ta", 0.0672, 0.2779, 0.5771], ["O", 0.534, 0.5673, 0.5548], ["O", 0.8968, 0.2955, 0.5654], ["O", 0.9106, 0.9533, 0.6038], ["O", 0.2831, 0.8361, 0.4641], ["O", 0.9933, 0.289, 0.7244], ["O", 0.5288, 0.11, 0.9327], ["Si", 0.0857, 0.4945, 0.799], ["O", 0.4027, 0.3843, 0.5342], ["O", 0.1821, 0.3878, 0.6897], ["O", 0.0723, 0.7292, 0.4964], ["O", 0.0917, 0.9073, 0.5479], ["Si", 0.9904, 0.2567, 0.8368], ["O", 0.2063, 0.0664, 0.8315], ["O", 0.4634, 0.2997, 0.8225], ["O", 0.6009, 0.9326, 0.8928], ["O", 0.9924, 0.3435, 0.951], ["O", 0.86, 0.259, 0.8546], ["O", 0.1217, 0.1478, 0.5524], ["O", 0.8879, 0.8205, 0.5317], ["O", 0.3829, 0.9139, 0.5355], ["O", 0.2225, 0.4634, 0.7904], ["Si", 0.1224, 0.6432, 0.8689], ["O", 0.4437, 0.713, 0.501], ["Ta", 0.9361, 0.5008, 0.9311], ["Ta", 0.4308, 0.6647, 0.8812], ["Si", 0.6831, 0.8244, 0.878], ["Si", 0.4733, 0.3084, 0.5673], ["O", 0.03, 0.5183, 0.7546], ["Ta", 0.6321, 0.6277, 0.5964], ["Ta", 0.3993, 0.0178, 0.5791], ["O", 0.011, 0.9561, 0.4782], ["O", 0.0882, 0.8157, 0.958], ["Ta", 0.0847, 0.5664, 0.5196], ["O", 0.8289, 0.6302, 0.8036], ["O", 0.0938, 0.4061, 0.5409], ["Ta", 0.8647, 0.7285, 0.5784], ["O", 0.0203, 0.3857, 0.8193], ["O", 0.7895, 0.1567, 0.7343], ["O", 0.0067, 0.1452, 0.6164], ["O", 0.2901, 0.4137, 0.8648], ["O", 0.5427, 0.2286, 0.7506], ["Ta", 0.9852, 0.1217, 0.745], ["O", 0.2454, 0.2439, 0.9212], ["O", 0.4879, 0.9725, 0.6237], ["Ta", 0.3713, 0.439, 0.8138], ["O", 0.9936, 0.5057, 0.475], ["O", 0.7064, 0.7765, 0.5968], ["O", 0.8156, 0.8436, 0.8974], ["O", 0.8071, 0.4731, 0.971], ["O", 0.4145, 0.5552, 0.9206], ["O", 0.6472, 0.3391, 0.6881], ["O", 0.109, 0.8775, 0.6323], ["O", 0.7767, 0.5927, 0.5656], ["O", 0.8454, 0.8427, 0.4406], ["O", 0.932, 0.7269, 0.6295], ["O", 0.2619, 0.6614, 0.8684], ["O", 0.6224, 0.6515, 0.982], ["O", 0.9837, 0.0763, 0.6868], ["O", 0.0595, 0.9973, 0.9036], ["O", 0.6628, 0.1913, 0.819], ["Si", 0.0147, 0.8512, 0.5111], ["Ta", 0.8718, 0.0489, 0.649], ["O", 0.0993, 0.1209, 0.4242], ["Ta", 0.0817, 0.9974, 0.5946], ["O", 0.542, 0.82, 0.6822], ["O", 0.7983, 0.9364, 0.6844], ["O", 0.3552, 0.058, 0.8823], ["Si", 0.8439, 0.8726, 0.7264], ["O", 0.8868, 0.8916, 0.9747], ["O", 0.3999, 0.2895, 0.6897], ["O", 0.0032, 0.6253, 0.5623]]}, "structure_after_r2scan": {"lattice_angstrom": [[11.361, 0.0, 0.0], [0.0, 11.361, 0.0], [0.0, 0.0, 33.402]], "sites_fractional": [["Ge", 0.9599, 0.9479, 0.4289], ["Ge", 0.2064, 0.2053, 0.4149], ["Ge", 0.0346, 0.5234, 0.4244], ["Ge", 0.2358, 0.7391, 0.4214], ["Ge", 0.5259, 0.999, 0.424], ["Ge", 0.7219, 0.2198, 0.4319], ["Ge", 0.5425, 0.5417, 0.4208], ["Ge", 0.7489, 0.7426, 0.4142], ["Ge", 0.125, 0.3759, 0.3814], ["Ge", 0.3779, 0.1107, 0.3851], ["Ge", 0.111, 0.8694, 0.383], ["Ge", 0.3858, 0.6365, 0.382], ["Ge", 0.6304, 0.3716, 0.3864], ["Ge", 0.8749, 0.1168, 0.391], ["Ge", 0.6291, 0.8756, 0.3766], ["Ge", 0.8841, 0.6163, 0.3808], ["Ge", 0.994, 0.2446, 0.3422], ["Ge", 0.2444, 0.9941, 0.3413], ["Ge", 0.9984, 0.7461, 0.338], ["Ge", 0.2565, 0.503, 0.341], ["Ge", 0.4982, 0.2494, 0.3425], ["Ge", 0.7562, 0.007, 0.3398], ["Ge", 0.5009, 0.7541, 0.337], ["Ge", 0.7521, 0.493, 0.3406], ["Ge", 0.125, 0.125, 0.2976], ["Ge", 0.375, 0.375, 0.2976], ["Ge", 0.125, 0.625, 0.2976], ["Ge", 0.375, 0.875, 0.2976], ["Ge", 0.625, 0.125, 0.2976], ["Ge", 0.875, 0.375, 0.2976], ["Ge", 0.625, 0.625, 0.2976], ["Ge", 0.875, 0.875, 0.2976], ["Ge", 0.0, 0.0, 0.2551], ["Ge", 0.25, 0.25, 0.2551], ["Ge", 0.0, 0.5, 0.2551], ["Ge", 0.25, 0.75, 0.2551], ["Ge", 0.5, 0.0, 0.2551], ["Ge", 0.75, 0.25, 0.2551], ["Ge", 0.5, 0.5, 0.2551], ["Ge", 0.75, 0.75, 0.2551], ["Ge", 0.125, 0.375, 0.2126], ["Ge", 0.375, 0.125, 0.2126], ["Ge", 0.125, 0.875, 0.2126], ["Ge", 0.375, 0.625, 0.2126], ["Ge", 0.625, 0.375, 0.2126], ["Ge", 0.875, 0.125, 0.2126], ["Ge", 0.625, 0.875, 0.2126], ["Ge", 0.875, 0.625, 0.2126], ["Ge", 0.0, 0.25, 0.1701], ["Ge", 0.25, 0.0, 0.1701], ["Ge", 0.0, 0.75, 0.1701], ["Ge", 0.25, 0.5, 0.1701], ["Ge", 0.5, 0.25, 0.1701], ["Ge", 0.75, 0.0, 0.1701], ["Ge", 0.5, 0.75, 0.1701], ["Ge", 0.75, 0.5, 0.1701], ["Ge", 0.125, 0.125, 0.1275], ["Ge", 0.375, 0.375, 0.1275], ["Ge", 0.125, 0.625, 0.1275], ["Ge", 0.375, 0.875, 0.1275], ["Ge", 0.625, 0.125, 0.1275], ["Ge", 0.875, 0.375, 0.1275], ["Ge", 0.625, 0.625, 0.1275], ["Ge", 0.875, 0.875, 0.1275], ["Ge", 0.9897, 0.0057, 0.0814], ["Ge", 0.2514, 0.2464, 0.0847], ["Ge", 0.0031, 0.4976, 0.0855], ["Ge", 0.2465, 0.7489, 0.0819], ["Ge", 0.4998, 0.9993, 0.0838], ["Ge", 0.7517, 0.2495, 0.0839], ["Ge", 0.4883, 0.5111, 0.0872], ["Ge", 0.7445, 0.7612, 0.0876], ["Ge", 0.121, 0.3668, 0.043], ["Ge", 0.3753, 0.1217, 0.0397], ["Ge", 0.1277, 0.8848, 0.0397], ["Ge", 0.3748, 0.6297, 0.0377], ["Ge", 0.6209, 0.3895, 0.0503], ["Ge", 0.8567, 0.1199, 0.035], ["Ge", 0.6419, 0.8934, 0.0421], ["Ge", 0.8678, 0.6292, 0.05], ["Ge", 0.0061, 0.2398, 0.9969], ["Ge", 0.222, 0.0265, 0.9945], ["Ge", 0.9361, 0.7301, 0.9914], ["Ge", 0.2703, 0.4649, 0.003], ["Ge", 0.4982, 0.2744, 0.0076], ["Ge", 0.7488, 0.9862, 0.9818], ["Ge", 0.5273, 0.7514, 0.0041], ["Ge", 0.7173, 0.5337, 0.0078], ["Ta", 0.7183, 0.4424, 0.6895], ["O", 0.0701, 0.1729, 0.8681], ["O", 0.0588, 0.512, 0.8987], ["Ta", 0.3058, 0.3641, 0.9178], ["O", 0.9259, 0.7244, 0.7113], ["Ta", 0.3001, 0.3481, 0.6518], ["O", 0.0706, 0.5809, 0.8236], ["Ta", 0.4648, 0.6262, 0.6775], ["Si", 0.7178, 0.6959, 0.7922], ["O", 0.8812, 0.4212, 0.6783], ["O", 0.5551, 0.0094, 0.6945], ["Ta", 0.028, 0.4003, 0.7068], ["O", 0.0828, 0.5562, 0.6772], ["O", 0.3475, 0.9086, 0.6868], ["Ta", 0.1862, 0.0703, 0.8928], ["O", 0.3497, 0.4997, 0.662], ["Ta", 0.7483, 0.2315, 0.5374], ["O", 0.6913, 0.4987, 0.6351], ["Si", 0.5625, 0.2122, 0.9248], ["O", 0.267, 0.9853, 0.9463], ["O", 0.0461, 0.7356, 0.8807], ["O", 0.1713, 0.5991, 0.4321], ["Si", 0.7205, 0.488, 0.7911], ["Ta", 0.0422, 0.7106, 0.6719], ["O", 0.4357, 0.1436, 0.5596], ["Ta", 0.4183, 0.5295, 0.513], ["Si", 0.5203, 0.1583, 0.7994], ["O", 0.1322, 0.0373, 0.7487], ["O", 0.4927, 0.6341, 0.6216], ["O", 0.4084, 0.3888, 0.7543], ["O", 0.7347, 0.7681, 0.7505], ["Ta", 0.2734, 0.0266, 0.7833], ["O", 0.9053, 0.9281, 0.7511], ["O", 0.4482, 0.2864, 0.9121], ["O", 0.4309, 0.5427, 0.8287], ["Si", 0.4006, 0.2588, 0.7357], ["O", 0.728, 0.0815, 0.542], ["O", 0.1533, 0.7908, 0.7061], ["Si", 0.4821, 0.9105, 0.6704], ["Ta", 0.6566, 0.1405, 0.7011], ["O", 0.3876, 0.7898, 0.8937], ["O", 0.6557, 0.2437, 0.8906], ["O", 0.6985, 0.7922, 0.8266], ["O", 0.254, 0.5582, 0.5216], ["O", 0.587, 0.5495, 0.7022], ["O", 0.3555, 0.691, 0.7149], ["Si", 0.2862, 0.8159, 0.7185], ["O", 0.5912, 0.6753, 0.8822], ["O", 0.4158, 0.3183, 0.6095], ["Ta", 0.9629, 0.8233, 0.9174], ["O", 0.4685, 0.4773, 0.463], ["O", 0.6115, 0.1145, 0.4445], ["O", 0.6495, 0.6431, 0.4404], ["O", 0.2516, 0.0035, 0.5998], ["O", 0.9192, 0.6518, 0.9448], ["O", 0.4406, 0.0415, 0.7997], ["O", 0.6087, 0.2971, 0.5615], ["Ta", 0.4452, 0.9325, 0.9169], ["O", 0.3785, 0.357, 0.9852], ["Si", 0.7137, 0.2566, 0.8469], ["O", 0.4917, 0.9117, 0.4663], ["O", 0.2978, 0.8717, 0.7631], ["O", 0.6045, 0.2583, 0.969], ["O", 0.6175, 0.5913, 0.7871], ["O", 0.7584, 0.2677, 0.4813], ["O", 0.6986, 0.3811, 0.8221], ["O", 0.4708, 0.8471, 0.9669], ["O", 0.9686, 0.1366, 0.7968], ["O", 0.17, 0.302, 0.6164], ["Si", 0.399, 0.8277, 0.4895], ["O", 0.735, 0.1101, 0.6502], ["O", 0.2106, 0.4613, 0.9544], ["O", 0.8233, 0.4405, 0.8925], ["O", 0.1019, 0.1203, 0.9839], ["O", 0.7448, 0.4351, 0.7463], ["O", 0.3029, 0.1805, 0.7582], ["Ta", 0.059, 0.2546, 0.575], ["O", 0.5442, 0.5493, 0.5487], ["O", 0.8887, 0.2657, 0.5658], ["O", 0.9028, 0.902, 0.6014], ["O", 0.2767, 0.8235, 0.4644], ["O", 0.9903, 0.248, 0.7239], ["O", 0.5252, 0.0781, 0.9327], ["Si", 0.0719, 0.4595, 0.7995], ["O", 0.4033, 0.3666, 0.5324], ["O", 0.1813, 0.3516, 0.6932], ["O", 0.0664, 0.7073, 0.4924], ["O", 0.0896, 0.8775, 0.5465], ["Si", 0.9772, 0.2204, 0.836], ["O", 0.1982, 0.0287, 0.8313], ["O", 0.4514, 0.2678, 0.8204], ["O", 0.5917, 0.9017, 0.8893], ["O", 0.9808, 0.3155, 0.9518], ["O", 0.8467, 0.2182, 0.8538], ["O", 0.1191, 0.1296, 0.5505], ["O", 0.8844, 0.7973, 0.5291], ["O", 0.3839, 0.8905, 0.5343], ["O", 0.2066, 0.4234, 0.7894], ["Si", 0.1107, 0.6105, 0.8692], ["O", 0.4407, 0.6948, 0.4973], ["Ta", 0.922, 0.4661, 0.9307], ["Ta", 0.4217, 0.6312, 0.8796], ["Si", 0.6736, 0.7925, 0.8749], ["Si", 0.4662, 0.2858, 0.5658], ["O", 0.0138, 0.4787, 0.7552], ["Ta", 0.6388, 0.5972, 0.5933], ["Ta", 0.3954, 0.9943, 0.5774], ["O", 0.0126, 0.9399, 0.4783], ["O", 0.0653, 0.7979, 0.9718], ["Ta", 0.0858, 0.5499, 0.5194], ["O", 0.8189, 0.5924, 0.8014], ["O", 0.0875, 0.3881, 0.5425], ["Ta", 0.8661, 0.7157, 0.5788], ["O", 0.0065, 0.3534, 0.8217], ["O", 0.7787, 0.1219, 0.7332], ["O", 0.9948, 0.0967, 0.6131], ["O", 0.2789, 0.3807, 0.8628], ["O", 0.5315, 0.1937, 0.7491], ["Ta", 0.9767, 0.0823, 0.7439], ["O", 0.2277, 0.2142, 0.9201], ["O", 0.4823, 0.9473, 0.6222], ["Ta", 0.3587, 0.407, 0.8114], ["O", 0.0008, 0.4843, 0.4742], ["O", 0.7027, 0.7496, 0.5972], ["O", 0.8074, 0.8142, 0.8942], ["O", 0.8123, 0.4615, 0.9763], ["O", 0.413, 0.519, 0.9181], ["O", 0.6412, 0.3009, 0.6842], ["O", 0.103, 0.8406, 0.6318], ["O", 0.7852, 0.5742, 0.5639], ["O", 0.8412, 0.8428, 0.4404], ["O", 0.927, 0.6872, 0.6306], ["O", 0.25, 0.6266, 0.8708], ["O", 0.6275, 0.6424, 0.9839], ["O", 0.9691, 0.041, 0.6851], ["O", 0.0525, 0.9607, 0.9071], ["O", 0.6499, 0.1561, 0.8181], ["Si", 0.0106, 0.8288, 0.5085], ["Ta", 0.8628, 0.0045, 0.6463], ["O", 0.0946, 0.1204, 0.4306], ["Ta", 0.081, 0.9599, 0.5945], ["O", 0.5364, 0.7824, 0.6767], ["O", 0.7955, 0.8888, 0.6819], ["O", 0.3465, 0.0271, 0.8823], ["Si", 0.8378, 0.8304, 0.7249], ["O", 0.8553, 0.8608, 0.9734], ["O", 0.3927, 0.2504, 0.6873], ["O", 0.0112, 0.6181, 0.562]]}, "definitions": "The barrier for holes is the channel's valence edge less the insulator's, and that for electrons is the insulator's conduction edge less the channel's. By our own rule, the glass's valence edge passes over one filled level for every 20 anions, which in oxides usually puts it 0.2 to 0.7 eV under the highest, and with nitrogen can put it further. Its conduction edge passes over up to as many empty levels that are spread over fewer than ten atoms.", "run_times": ["r²SCAN and HSE06 on the channel's crystal in our DFT code (8 atoms): 44 s on 16 vCPUs (Intel Xeon).", "melt, quench and vibrations of the glass with PET-MAD, 6 runs (99 atoms): 1,942 to 2,043 s each on 4 vCPUs (AMD EPYC).", "r²SCAN relaxation of the glass in our DFT code, 6 runs (99 atoms): 217 to 488 s each on 16 vCPUs (AMD EPYC, Intel Xeon).", "levels of the glass in our DFT code, once with HSE06 and twice with dielectric-dependent PBE0, 6 runs (99 atoms): 219 to 528 s each on 16 vCPUs (AMD EPYC, Intel Xeon).", "melt and quench of the insulator on the channel with PET-MAD, 10 runs (236 atoms): 1,180 to 1,805 s each on 16 vCPUs (AMD EPYC).", "r²SCAN relaxation of the stack in our DFT code, 10 runs (236 atoms): 239 to 751 s each on 16 vCPUs (AMD EPYC, Intel Xeon)."]}